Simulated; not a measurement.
{"material": "amorphous Sr₀.₆Sm₀.₄O₁.₂ on GaN", "family": "amorphous insulators on GaN and silicon carbide", "design": {"channel": "GaN", "host": "Sr", "guest": "Sm", "share": 0.4, "nitrogen": 0}, "what": "one cell of amorphous Sr₀.₆Sm₀.₄O₁.₂", "formula": "Sm18Sr27O54", "method": "Quenched from the melt with the learned potential PET-MAD, which also gave the vibrations, and relaxed with its cell in r²SCAN (our DFT code). The gap with vibrations is from one snapshot, so its difference from the gap at rest is noisy. A gap is at Γ. It passes over one filled level for every 20 anions, and up to as many empty ones that are spread over fewer than ten atoms. The optical permittivity is from r²SCAN in VASP.", "check_against_measurements": {"summary": "Barriers for holes were compared with 18 photoemission values from three groups, mostly of simple oxides on GaN. A change of insulator within one group's values was 0.63 eV off, against 1.03 eV for predicting no change, but among the metal oxides alone it was hardly better than predicting no change. Barriers for electrons failed the same check (1.6 eV off, no better than no change), and oxynitrides, the interface's own dipole and the other properties are unchecked.", "properties": {"barrier for holes": {"bar": "missed, with an error in a change of 0.63 eV, where 0.5 was allowed and predicting no change gives 1.03", "least_change_taken_as_resolved": "0.65 eV"}}, "failed": {"barrier for electrons": "an error in a change of 1.63 eV, against a bar of 0.50 and 1.60 for predicting no change"}}, "known_limit": "Against 12 measured cases on GaN and SiC, ten of this method's conduction edges were within about 0.8 eV, as often high as low. MgO's was about 3 eV too low, and that of an oxide of Al and Ti 1.5 eV too high. So a change in the barrier for electrons between insulators was no better than predicting none. Where our DFT code holds a lanthanide's 4f shell in the core, it uses pslibrary's PAW files with an added f projector. That projector was set by agreement with VASP, so a repeat in VASP isn't wholly independent.", "caveats": ["The learned potential treated Sm as Y. DFT has Sm with its 4f shell in the core, so the edges leave out any 4f levels.", "By our own rule, a cell is partly crystallised if its cations' strongest Bragg peak is over half a perfect crystal's. Glassy ones have 0.15 to 0.4 of it, and some lie between.", "The hybrid's gaps of these glasses can miss those of real films by about 2 eV either way. Silica's is 9.9 eV against a measured 8.9 (Afanas'ev and Stesmans, 2000), and MgO's barriers on GaN are 2.3 eV for holes and 0.1 for electrons, against a measured 1.2 and 2.8 (Supardan and colleagues, 2019)."], "quench_ps": 13.8, "partly_crystallised": false, "density_g_cm3": 5.229, "optical_permittivity_zz": 3.521, "gap_ev": {"r2scan": 2.775, "hse06": 3.706, "dielectric_dependent_pbe0": 4.716, "dielectric_dependent_pbe0_with_vibrations": 4.484}, "cations": {"Sm": {"anions_around": 5.333, "median_bond_angstrom": 2.315}, "Sr": {"anions_around": 5.111, "median_bond_angstrom": 2.494}}, "largest_force_left_ev_angstrom": 0.03, "structure_from_learned_potential": {"lattice_angstrom": [[12.179, 0.0, 0.0], [0.0, 12.179, 0.0], [0.0, 0.0, 12.179]], "sites_fractional": [["Sr", 0.2872, 0.7819, 0.4473], ["Sr", 0.57, 0.8528, 0.9976], ["O", 0.5233, 0.9303, 0.8119], ["Sm", 0.9236, 0.3658, 0.9399], ["Sm", 0.3984, 0.2141, 0.0965], ["O", 0.0155, 0.1999, 0.3405], ["Sr", 0.5713, 0.5936, 0.6], ["Sm", 0.6938, 0.883, 0.7737], ["O", 0.2512, 0.1705, 0.4616], ["O", 0.2324, 0.9076, 0.5832], ["Sr", 0.7749, 0.8959, 0.2413], ["O", 0.0978, 0.4136, 0.9152], ["Sr", 0.1314, 0.32, 0.5125], ["Sm", 0.2032, 0.2065, 0.2837], ["O", 0.5329, 0.2536, 0.4545], ["O", 0.9533, 0.4002, 0.1289], ["O", 0.2954, 0.5899, 0.9267], ["Sr", 0.4207, 0.0717, 0.4317], ["O", 0.3989, 0.0439, 0.0078], ["O", 0.5823, 0.4786, 0.9598], ["Sm", 0.2121, 0.0792, 0.6243], ["Sr", 0.2024, 0.0137, 0.0097], ["Sr", 0.6948, 0.3751, 0.1225], ["O", 0.5726, 0.1821, 0.8091], ["O", 0.7826, 0.9731, 0.6485], ["O", 0.228, 0.0842, 0.8185], ["O", 0.4649, 0.7756, 0.1304], ["O", 0.1156, 0.6904, 0.4224], ["Sm", 0.9848, 0.5981, 0.5057], ["O", 0.7932, 0.216, 0.5255], ["Sr", 0.2768, 0.5568, 0.6458], ["O", 0.3575, 0.1071, 0.2426], ["Sm", 0.4044, 0.9403, 0.185], ["O", 0.7639, 0.3836, 0.3096], ["Sm", 0.6807, 0.3519, 0.4651], ["Sr", 0.8794, 0.6583, 0.7491], ["Sr", 0.3978, 0.2982, 0.606], ["Sr", 0.8942, 0.8277, 0.9665], ["O", 0.6064, 0.9751, 0.1475], ["Sm", 0.7315, 0.5823, 0.9612], ["O", 0.6324, 0.7838, 0.6324], ["O", 0.6958, 0.4256, 0.6234], ["Sr", 0.4273, 0.4227, 0.3437], ["Sr", 0.1079, 0.6014, 0.8719], ["Sm", 0.7465, 0.5808, 0.3192], ["Sr", 0.029, 0.8606, 0.5938], ["O", 0.1423, 0.1774, 0.1049], ["O", 0.3319, 0.3025, 0.9409], ["O", 0.926, 0.5652, 0.3251], ["O", 0.9715, 0.8381, 0.7886], ["O", 0.4462, 0.4572, 0.7287], ["O", 0.2186, 0.2803, 0.6816], ["O", 0.4101, 0.0835, 0.6397], ["O", 0.0636, 0.5927, 0.6737], ["O", 0.9241, 0.6205, 0.962], ["O", 0.0302, 0.0704, 0.5925], ["Sr", 0.633, 0.3673, 0.7983], ["Sm", 0.168, 0.2607, 0.844], ["O", 0.9163, 0.9118, 0.4174], ["O", 0.8078, 0.4624, 0.8411], ["Sr", 0.6645, 0.116, 0.9894], ["O", 0.1279, 0.5957, 0.1654], ["O", 0.7519, 0.5776, 0.14], ["O", 0.3976, 0.6869, 0.5733], ["Sr", 0.1657, 0.3998, 0.0996], ["Sr", 0.642, 0.1094, 0.605], ["Sr", 0.9246, 0.0491, 0.7697], ["O", 0.3211, 0.3315, 0.2057], ["Sr", 0.8791, 0.3441, 0.6602], ["Sr", 0.0625, 0.8333, 0.28], ["O", 0.1289, 0.3838, 0.3088], ["O", 0.9267, 0.7866, 0.1576], ["O", 0.5973, 0.5207, 0.407], ["O", 0.9797, 0.2409, 0.8182], ["O", 0.704, 0.7486, 0.3555], ["O", 0.5664, 0.2359, 0.1315], ["O", 0.7776, 0.976, 0.9081], ["Sm", 0.1915, 0.5478, 0.3338], ["Sm", 0.9502, 0.6013, 0.1409], ["O", 0.7184, 0.7397, 0.8876], ["O", 0.824, 0.0863, 0.2686], ["Sr", 0.4418, 0.8659, 0.6397], ["O", 0.8038, 0.2523, 0.0133], ["Sm", 0.4092, 0.4622, 0.9024], ["O", 0.8665, 0.7107, 0.5626], ["Sm", 0.9071, 0.0926, 0.4401], ["Sm", 0.9468, 0.3769, 0.3204], ["Sr", 0.5111, 0.7196, 0.3143], ["Sm", 0.7474, 0.8499, 0.5049], ["O", 0.9594, 0.4193, 0.5013], ["O", 0.4173, 0.889, 0.3553], ["O", 0.6418, 0.994, 0.4476], ["O", 0.2812, 0.4514, 0.4829], ["Sm", 0.4251, 0.084, 0.8255], ["Sr", 0.9405, 0.174, 0.143], ["O", 0.2278, 0.8777, 0.1536], ["Sr", 0.6352, 0.1215, 0.2858], ["Sr", 0.2954, 0.6887, 0.1047], ["O", 0.3479, 0.6058, 0.2877]]}, "structure_after_r2scan": {"lattice_angstrom": [[12.398, 0.25, -0.073], [0.25, 12.309, 0.047], [-0.073, 0.047, 12.359]], "sites_fractional": [["Sr", 0.2858, 0.7728, 0.463], ["Sr", 0.5598, 0.8668, 0.0085], ["O", 0.521, 0.9368, 0.8236], ["Sm", 0.924, 0.3699, 0.9383], ["Sm", 0.4031, 0.2076, 0.0985], ["O", 0.0206, 0.1944, 0.342], ["Sr", 0.5739, 0.5991, 0.5963], ["Sm", 0.6911, 0.8936, 0.7755], ["O", 0.2559, 0.1685, 0.4659], ["O", 0.2328, 0.8973, 0.5961], ["Sr", 0.7822, 0.8953, 0.2421], ["O", 0.1009, 0.4157, 0.9186], ["Sr", 0.1378, 0.3247, 0.512], ["Sm", 0.2065, 0.206, 0.2873], ["O", 0.5295, 0.2574, 0.4571], ["O", 0.9583, 0.3981, 0.1305], ["O", 0.2955, 0.5869, 0.9249], ["Sr", 0.4306, 0.0622, 0.437], ["O", 0.3902, 0.0324, 0.0166], ["O", 0.5837, 0.4749, 0.9564], ["Sm", 0.212, 0.0729, 0.6242], ["Sr", 0.1965, 0.0162, 0.9993], ["Sr", 0.6941, 0.3757, 0.1195], ["O", 0.5814, 0.184, 0.8011], ["O", 0.7817, 0.9775, 0.6419], ["O", 0.2275, 0.082, 0.8158], ["O", 0.4561, 0.7808, 0.1357], ["O", 0.116, 0.6955, 0.4201], ["Sm", 0.9867, 0.5999, 0.5055], ["O", 0.7944, 0.218, 0.5312], ["Sr", 0.2812, 0.5494, 0.651], ["O", 0.3695, 0.1076, 0.2523], ["Sm", 0.3691, 0.9343, 0.1917], ["O", 0.7611, 0.3858, 0.3055], ["Sm", 0.6772, 0.3533, 0.4624], ["Sr", 0.8826, 0.6609, 0.7503], ["Sr", 0.397, 0.2932, 0.6031], ["Sr", 0.8902, 0.8309, 0.9643], ["O", 0.6416, 0.9812, 0.1301], ["Sm", 0.7273, 0.5874, 0.9572], ["O", 0.6247, 0.7918, 0.6335], ["O", 0.6944, 0.4314, 0.62], ["Sr", 0.4284, 0.4216, 0.3428], ["Sr", 0.1089, 0.6015, 0.8737], ["Sm", 0.7442, 0.5837, 0.3165], ["Sr", 0.029, 0.8557, 0.5985], ["O", 0.1435, 0.1729, 0.106], ["O", 0.3447, 0.2795, 0.9278], ["O", 0.9268, 0.5652, 0.3247], ["O", 0.9681, 0.8339, 0.7878], ["O", 0.4465, 0.4476, 0.7295], ["O", 0.2217, 0.2908, 0.6799], ["O", 0.4117, 0.0785, 0.6432], ["O", 0.0688, 0.5984, 0.6759], ["O", 0.9216, 0.618, 0.957], ["O", 0.0305, 0.0588, 0.593], ["Sr", 0.6346, 0.37, 0.7916], ["Sm", 0.1675, 0.2616, 0.8395], ["O", 0.9157, 0.9057, 0.419], ["O", 0.8044, 0.4662, 0.834], ["Sr", 0.6808, 0.1208, 0.9844], ["O", 0.1328, 0.5904, 0.1579], ["O", 0.7523, 0.5765, 0.1361], ["O", 0.3967, 0.683, 0.5919], ["Sr", 0.1595, 0.3946, 0.1029], ["Sr", 0.6422, 0.1151, 0.6012], ["Sr", 0.922, 0.0512, 0.7619], ["O", 0.3223, 0.3345, 0.202], ["Sr", 0.8764, 0.3476, 0.6573], ["Sr", 0.0572, 0.8339, 0.2809], ["O", 0.1306, 0.3815, 0.3122], ["O", 0.9267, 0.7876, 0.1547], ["O", 0.5913, 0.5277, 0.4043], ["O", 0.9794, 0.2446, 0.8122], ["O", 0.6954, 0.7554, 0.3498], ["O", 0.5722, 0.2369, 0.1254], ["O", 0.7931, 0.989, 0.8957], ["Sm", 0.1929, 0.5484, 0.3321], ["Sm", 0.9512, 0.6011, 0.1385], ["O", 0.7168, 0.7535, 0.8946], ["O", 0.8283, 0.0867, 0.2689], ["Sr", 0.4312, 0.8603, 0.6645], ["O", 0.8105, 0.2546, 0.0173], ["Sm", 0.4106, 0.4507, 0.9035], ["O", 0.8594, 0.7062, 0.5655], ["Sm", 0.9073, 0.0902, 0.4422], ["Sm", 0.946, 0.3734, 0.322], ["Sr", 0.5057, 0.7198, 0.315], ["Sm", 0.7409, 0.8529, 0.5036], ["O", 0.9625, 0.4185, 0.5045], ["O", 0.3998, 0.8816, 0.3633], ["O", 0.6357, 0.0037, 0.4412], ["O", 0.2852, 0.4517, 0.4823], ["Sm", 0.4254, 0.0981, 0.8296], ["Sr", 0.9436, 0.1729, 0.1474], ["O", 0.207, 0.876, 0.1482], ["Sr", 0.6377, 0.1165, 0.2738], ["Sr", 0.2958, 0.6817, 0.1022], ["O", 0.3499, 0.6049, 0.2855]]}, "run_times": ["r²SCAN and HSE06 on the channel's crystal in our DFT code (4 atoms): 11 s on 16 vCPUs (Intel Xeon).", "melt, quench and vibrations of the glass with PET-MAD, 6 runs (99 atoms): 731 to 2,179 s each on 4 vCPUs (AMD EPYC, Intel Xeon).", "r²SCAN relaxation of the glass in our DFT code, 6 runs (99 atoms): 181 to 901 s each on 16 vCPUs (Intel Xeon).", "levels of the glass in our DFT code, once with HSE06 and twice with dielectric-dependent PBE0, 6 runs (99 atoms): 535 to 1,713 s each on 16 vCPUs (Intel Xeon).", "melt and quench of the insulator on the channel with PET-MAD, 10 runs (276 atoms): 466 to 3,354 s each on 16 vCPUs (AMD EPYC, Intel Xeon).", "r²SCAN relaxation of the stack in our DFT code, 10 runs (366 atoms): 627 to 1,033 s each on 16 vCPUs (Intel Xeon)."]}